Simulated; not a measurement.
{"formula": "Al2TiO5", "space_group": "Cmc2_1", "property": "refractive index and optical absorption", "method": {"name": "r²SCAN by independent particles, moved to HSE06's gap, without excitons, local fields, phonons or spin–orbit coupling", "program": "dft", "known_error": "In our tests on 54 crystals with direct gaps over 1.2 eV, it missed the refractive index measured below the gap by 3% on average, while Abbe numbers were about a quarter too high, and absorption near the edge was often only half the measured."}, "notes": ["The onsets share the error of HSE06's gap. In our tests on 35 oxides of early transition metals to which it gave over 4 eV, HSE06's gap was always wider than the measured one, mostly an edge of absorption, by 1.0 eV on average.", "The remaining notes are on the crystal's structure and ground state.", "In a wide-gap oxide of Ti, V, Nb, Ta, Mo or W, the gap in r²SCAN is typically 0 to 15% below the measured edge of absorption, by our tests."], "values": {"refractive_index_at_long_wavelengths": 1.91, "electronic_permittivity": 3.64, "refractive_index_at_589_nm": 1.95, "refractive_index_at_589_nm_by_polarisation": {"along a": 1.94, "along b": 1.99, "along c": 1.92}, "birefringence_at_long_wavelengths": 0.064, "birefringence_at_589_nm": 0.072, "abbe_number": 34, "onset_of_direct_absorption_at_1_per_μm_eV": 5.11, "onset_above_band_gap_eV": 0.08, "onset_of_direct_absorption_at_10_per_μm_eV": 5.44, "direct_absorption_at_589_nm_per_μm": 0, "efficiency_of_an_ideal_solar_cell_0.5_μm_thick_by_direct_absorption_percent": 0.0}, "measured": ["Measured on Al2TiO5 (Cmcm): refractive index 2.025 (at 589 nm, least principal value).", "Measured on Al2TiO5 (Cmcm): refractive index 2.06 (at 589 nm, greatest principal value).", "Measured on Al2TiO5 (orthorhombic, Cmcm): refractive index 1.98 (at 589 nm, least principal value).", "Measured on Al2TiO5 (orthorhombic, Cmcm): refractive index 2.04 (at 589 nm, greatest principal value)."], "structure": {"cell": {"a": 3.624, "b": 9.444, "c": 9.525}, "sites": [["Al", "4a", 0, 0.1423, 0], ["Al", "4a", 0, 0.1901, 0.3235], ["Ti", "4a", 0, 0.1263, 0.6311], ["O", "4a", 0, 0.0438, 0.449], ["O", "4a", 0, 0.0594, 0.1808], ["O", "4a", 0, 0.2464, 0.8238], ["O", "4a", 0, 0.307, 0.4955], ["O", "4a", 0, 0.3181, 0.1501]], "relaxed_in": "r²SCAN", "starting_structure": "a calculated one from the Alexandria database"}, "ground_state": {"method": "r²SCAN", "program": "dft", "energy_above_hull_meV_per_atom": 34, "magnetic_order": "none"}, "notes_on_the_results": {"notes": ["Every transition is moved up by 1.30 eV, which makes the least direct gap 5.11 eV, as in HSE06. The band gap in HSE06 is 5.03 eV, and without phonons nothing is absorbed between the two.", "The transition across r²SCAN's least direct gap, at Γ, is weak: its Kane energy 2|p|²/m is 0.09 eV, as a mean over polarisations (0.27 along a, 0.00 along b and 0.00 along c). The first transition at that point whose mean Kane energy is 1 eV or more lies 2.59 eV higher.", "Some polarisation reaches 1 per μm at 5.11 eV, and at 5.38 eV all of them do, a spread of 0.27 eV. By axis, it is first reached at 5.11 eV along a, 5.32 eV along b and 5.38 eV along c.", "Up to 12 eV, the mean ε₂, smoothed, has peaks of 4.2 at 5.9 eV and 5.7 at 8.7 eV.", "The remaining notes are on the crystal's structure and ground state.", "Another structure of this formula, one from the Materials Project in space group Cmcm, lies 12 meV per atom below the crystal."]}, "run_times": {"this_property": ["HSE06 single point with band energies (16 atoms, 30 k-points, bands at 6 k-points): 60 s on 16 vCPUs (AMD EPYC).", "r²SCAN single point with independent-particle optics, 2 runs (16 atoms, 108 k-points): 15 s (1 k-point for the optics, 35 empty bands) and 1.7 min (50 empty bands) on 4 vCPUs (AMD EPYC).", "Together these used 24 vCPU-minutes."]}}